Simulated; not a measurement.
{"material": "P2₁/m NbSe₃(001) on P4₂/mnm IrO₂(100)", "family": "joints between two conductors", "design": {"substrate": "IrO2", "film": "NbSe3", "fit": 1}, "method": "One abrupt interface between two stoichiometric slabs in vacuum, at 0 K, with the film strained to the substrate. Indices are on the axes of each space group's standard setting. Each crystal was relaxed beforehand in r²SCAN+rVV10 in VASP. The learned potential PET-MAD ranked its faces and endings, and with D3 chose the arrangement, and but for magnetic metals and some other magnets set the film's thinning and inner displacements and each slab's far face, which DFT holds as they are. r²SCAN+rVV10 in our DFT code (PAW, 480 eV, dipole correction) relaxed up to 6 Å on each side of the interface, and the same atoms of each slab alone, for up to three pairs of endings. The values are those of the pair with the highest work of separation less the cost of its two cuts, which is the potential's less what the bare slabs gain in DFT.", "check_against_measurements": {"summary": "The works were compared with published values for 30 pairs. The 6 pairs of solid elements, whose values rest on estimated surface energies, were 0.27 J/m² off (root mean square), but the 24 of a metal on a carbide, nitride or boride, mostly measured as liquid drops and then raised by 28% (the median by which the solid metals' calculated surface energies exceed their liquids' measured surface tensions), were 1.3 J/m² too high on average, and their differences hardly beat predicting none (1.15 against 1.26 J/m²). The work functions of 41 faces, nearly all of elements, were 0.31 eV off, and 0.11 eV too low on average. Works between other compounds, and the distance, are unchecked. About a fifth of the library was added after this comparison: most of its magnets, ordered alloys and semimetals, every crystal of over 24 atoms, and those with Pr, Nd or a noble gas.", "properties": {"work of separation": {"bar": "missed, with an error in a change of 1.18 J/m², against a bar of 0.45 and 1.44 for predicting no change", "least_change_taken_as_resolved": "1.45 J/m²"}, "contact potential": {"bar": "missed, with an error in a change of 0.41 eV, against a bar of 0.30 and 0.82 for predicting no change", "least_change_taken_as_resolved": "0.45 eV"}}}, "warnings": ["Nothing tests how far the two crystals would react in time, or whether this interface could be grown. Other faces, endings or oxygen contents can give very different values."], "caution": "Some of these results are doubtful; see the notes after them.", "substrate": {"formula": "IrO2", "space_group": "P4_2/mnm", "lattice_lengths_A": [4.47, 4.47, 3.159], "face": "(100)", "cells_in_the_ending": 1, "outer_planes_before_relaxing": "O, Ir at 0.9 Å, O at 1.7 Å, O at 2.2 Å", "on_the_relaxed_bare_face": "each element's outermost atom lies at a depth of 0.0 Å for O and 0.9 Å for Ir", "bare_work_function_eV": 6.18}, "film": {"formula": "NbSe3", "space_group": "P2_1/m", "lattice_lengths_A": [10.082, 3.496, 15.575], "face": "(001)", "cells_in_the_ending": 1, "outer_planes_before_relaxing": "Se₃, Nb at 0.8 Å, Nb at 2.0 Å, Se₃ at 2.6 Å", "on_the_relaxed_bare_face": "each element's outermost atom lies at a depth of 0.0 Å for Se and 1.0 Å for Nb", "note": "The lattice lengths are the unstrained crystal's, and the bare levels the strained film's.", "bare_work_function_eV": 4.52}, "fit": "3 cells of NbSe₃(001) on 8 of IrO₂(100), with [110] along [01-1], in 113.0 Å² and 216 atoms; the film is strained by +4.4% and +2.4% in the plane and −1.6% along its normal", "values": {"work_of_separation_J_per_m2": 1.13, "shortest_distance_across_A": 1.93, "contact_potential_eV": -1.66}, "standard_errors": {}, "definitions": {"work_of_separation_J_per_m2": "The energy to part the interface into two relaxed slabs, with the film still strained.", "shortest_distance_across_A": "The shortest distance between an atom of the substrate and one of the film.", "contact_potential_eV": "The film's work function less the substrate's, on the bare faces that join."}, "search": ["the learned potential PET-MAD, with D3's dispersion, relaxed 32 placings of 2 pairs of endings, and has a work of separation of 0.90 J/m² for this one", "IrO₂ ends, before relaxing and in one cell of its face, in O, Ir at 0.9 Å, O at 1.7 Å, O at 2.2 Å", "NbSe₃ ends, before relaxing and in one cell of its face, in Se₃, Nb at 0.8 Å, Nb at 2.0 Å, Se₃ at 2.6 Å"], "other_endings": ["in the same DFT with NbSe₃ ending in Se, Se₂ at 0.5 Å, Nb at 1.0 Å, Nb at 2.3 Å, which ranks 0.08 J/m² behind: contact potential −0.93 eV and work of separation 1.04 J/m², with a bare work function of 5.25 eV for NbSe₃ and Se–O nearest across (its joined cell's furthest atom, of Se, moved 1.02 Å)"], "bonding": "shortest distance across 1.93 Å (Nb–O, the film's atom first); contacts within 1.17 times their covalent radii and 0.7 Å of both atoms' shortest: Nb–O 2.7 per nm² at 1.93–2.10 Å, Se–O 0.9 per nm² at 2.04 Å, Se–Ir 5.3 per nm² at 2.36–2.57 Å, Nb–Ir 0.9 per nm² at 2.54 Å", "structure": {"cell_A": [[6.318, 8.94, 0.0], [-6.318, 8.94, 0.0], [0.0, 0.0, 40.96]], "symbols": "O Ir O O Ir O O Ir O O Ir O O Ir O O Ir O O Ir O O Ir O O Ir O O Ir O O Ir O O Ir O O Ir O O Ir O O Ir O O Ir O O Ir O O Ir O O Ir O O Ir O O Ir O O Ir O O Ir O O Ir O O Ir O O Ir O O Ir O O Ir O O Ir O O Ir O O Ir O O Ir O O Ir O O Ir O O Ir O O Ir O O Ir O O Ir O O Ir O O Ir O O Ir O O Ir O O Ir O O Ir O O Ir O O Ir O O Ir O O Ir O Se Se Se Nb Nb Se Se Se Se Se Se Nb Nb Se Se Se Se Se Se Nb Nb Se Se Se Se Se Se Nb Nb Se Se Se Se Se Se Nb Nb Se Se Se Se Se Se Nb Nb Se Se Se Se Se Se Nb Nb Se Se Se Se Se Se Nb Nb Se Se Se Se Se Se Nb Nb Se Se Se", "substrate_atoms": 144, "positions_from_the_learned_potential_A": [[-3.16, 6.13, 6.75], [-1.58, 6.67, 7.75], [-3.16, 7.59, 8.6], [-1.58, 5.36, 9.15], [-3.16, 4.48, 9.99], [-1.58, 8.08, 10.86], [-3.16, 5.85, 11.38], [-1.58, 6.71, 12.25], [-3.16, 7.56, 13.1], [-1.58, 5.32, 13.63], [3.16, 13.4, 14.48], [-1.58, 8.05, 15.32], [-3.16, 5.8, 15.9], [-1.59, 6.69, 16.72], [-3.18, 7.57, 17.52], [-1.59, 5.44, 18.22], [3.18, 13.31, 19.04], [-1.52, 7.84, 19.57], [-3.16, 10.6, 6.75], [-1.58, 11.14, 7.75], [-3.16, 12.06, 8.6], [-1.58, 9.83, 9.15], [-3.16, 8.95, 9.99], [-1.58, 12.55, 10.86], [-3.16, 10.32, 11.38], [-1.58, 11.18, 12.25], [-3.16, 12.03, 13.1], [-1.58, 9.8, 13.63], [-3.17, 8.93, 14.49], [-1.58, 12.54, 15.33], [-3.18, 10.28, 15.91], [-1.59, 11.19, 16.71], [-3.17, 12.04, 17.58], [-1.58, 9.82, 18.09], [-3.13, 8.9, 19.0], [-1.62, 12.62, 19.94], [-0.0, 1.66, 6.75], [-4.74, 11.14, 7.75], [-0.0, 3.12, 8.6], [-4.74, 9.83, 9.15], [0.0, 0.01, 9.99], [1.58, 3.61, 10.86], [-0.0, 1.38, 11.38], [1.58, 2.24, 12.25], [-0.0, 3.09, 13.1], [-4.74, 9.8, 13.63], [0.01, 17.87, 14.5], [1.58, 3.58, 15.36], [0.02, 1.34, 15.92], [1.57, 2.24, 16.79], [-0.01, 3.17, 17.61], [-4.74, 9.89, 18.29], [6.3, 8.95, 19.09], [1.54, 3.57, 19.79], [-0.0, 6.13, 6.75], [1.58, 6.67, 7.75], [-0.0, 7.59, 8.6], [1.58, 5.36, 9.15], [0.0, 4.48, 9.99], [1.58, 8.08, 10.86], [-0.0, 5.85, 11.38], [1.58, 6.71, 12.25], [-0.0, 7.56, 13.1], [1.58, 5.32, 13.63], [0.01, 4.46, 14.49], [1.58, 8.08, 15.31], [0.01, 5.81, 15.89], [1.61, 6.74, 16.71], [0.01, 7.58, 17.49], [1.66, 5.44, 18.14], [0.05, 4.63, 18.99], [1.55, 8.17, 19.79], [-0.0, 10.6, 6.75], [1.58, 11.14, 7.75], [-0.0, 12.06, 8.6], [1.58, 9.83, 9.15], [0.0, 8.95, 9.99], [1.58, 12.55, 10.86], [-0.0, 10.32, 11.38], [1.58, 11.18, 12.25], [-0.0, 12.03, 13.1], [1.58, 9.8, 13.63], [-0.0, 8.94, 14.48], [1.58, 12.53, 15.31], [-0.01, 10.31, 15.88], [1.58, 11.21, 16.71], [-0.03, 12.13, 17.5], [1.58, 9.94, 18.18], [0.04, 8.93, 18.84], [1.62, 12.24, 19.65], [-0.0, 15.07, 6.75], [1.58, 15.61, 7.75], [-0.0, 16.53, 8.6], [1.58, 14.3, 9.15], [0.0, 13.42, 9.99], [-4.74, 8.08, 10.86], [-0.0, 14.79, 11.38], [-4.74, 6.71, 12.25], [-0.0, 16.5, 13.1], [1.58, 14.27, 13.63], [-0.0, 13.41, 14.49], [-4.74, 8.03, 15.35], [-0.01, 14.74, 15.92], [1.58, 15.61, 16.76], [0.03, 16.57, 17.59], [1.62, 14.23, 18.2], [0.06, 13.3, 19.07], [-4.75, 7.98, 19.89], [3.16, 6.13, 6.75], [-1.58, 15.61, 7.75], [3.16, 7.59, 8.6], [-1.58, 14.3, 9.15], [3.16, 4.48, 9.99], [4.74, 8.08, 10.86], [3.16, 5.85, 11.38], [4.74, 6.71, 12.25], [3.16, 7.56, 13.1], [-1.58, 14.27, 13.63], [-3.16, 13.41, 14.49], [4.74, 8.06, 15.34], [3.18, 5.84, 15.9], [4.75, 6.73, 16.78], [3.17, 7.68, 17.54], [-1.53, 14.37, 18.26], [-3.09, 13.39, 18.94], [4.69, 7.96, 19.77], [3.16, 10.6, 6.75], [4.73, 11.14, 7.75], [3.16, 12.06, 8.6], [4.74, 9.83, 9.15], [3.16, 8.95, 9.99], [-1.58, 3.61, 10.86], [3.16, 10.32, 11.38], [4.74, 11.18, 12.25], [3.16, 12.03, 13.1], [4.74, 9.8, 13.63], [3.16, 8.94, 14.49], [-1.57, 3.57, 15.33], [3.17, 10.29, 15.89], [-1.56, 2.24, 16.75], [3.19, 12.1, 17.49], [4.75, 9.9, 18.24], [3.14, 9.0, 19.05], [-1.35, 3.66, 20.04], [-0.59, 12.88, 34.21], [-1.0, 8.13, 33.66], [-4.33, 8.0, 33.56], [-2.67, 13.65, 32.88], [-2.63, 6.97, 31.8], [-0.87, 12.69, 31.18], [1.07, 16.29, 31.38], [-2.23, 9.49, 31.01], [-2.65, 6.94, 29.04], [-1.71, 12.11, 28.78], [0.25, 15.69, 28.8], [-2.23, 9.5, 28.3], [1.98, 14.7, 27.04], [-0.51, 8.48, 26.54], [-3.87, 8.31, 26.42], [-0.47, 15.17, 26.05], [-4.08, 5.93, 24.28], [-2.13, 9.01, 23.7], [-0.65, 12.85, 23.86], [-0.23, 15.46, 23.35], [-2.01, 7.63, 21.42], [-2.4, 10.18, 20.84], [0.53, 14.01, 21.31], [-4.58, 7.89, 21.83], [1.51, 9.9, 34.21], [1.11, 5.15, 33.66], [-2.22, 5.02, 33.56], [-0.56, 10.67, 32.88], [-0.52, 3.99, 31.8], [1.24, 9.71, 31.18], [3.17, 13.31, 31.38], [-0.12, 6.51, 31.01], [-0.55, 3.96, 29.04], [0.4, 9.13, 28.78], [2.35, 12.71, 28.8], [-0.12, 6.52, 28.3], [4.09, 11.72, 27.04], [1.59, 5.5, 26.54], [-1.76, 5.33, 26.42], [1.64, 12.19, 26.05], [4.16, 11.76, 24.07], [-0.71, 5.71, 22.86], [1.51, 9.88, 22.78], [1.75, 12.62, 23.19], [0.32, 3.65, 21.34], [0.54, 6.37, 20.92], [3.12, 10.44, 21.14], [-3.25, 5.27, 21.2], [3.62, 6.92, 34.21], [-3.1, 11.11, 33.66], [-0.12, 2.04, 33.56], [1.54, 7.69, 32.88], [-4.74, 9.95, 31.8], [3.34, 6.73, 31.18], [5.28, 10.33, 31.38], [1.99, 3.53, 31.01], [-4.76, 9.93, 29.04], [2.5, 6.15, 28.78], [4.46, 9.73, 28.8], [1.98, 3.54, 28.3], [-0.12, 17.68, 27.04], [-2.62, 11.46, 26.54], [0.34, 2.35, 26.42], [3.74, 9.21, 26.05], [-6.08, 8.95, 24.31], [1.25, 3.36, 23.97], [3.53, 6.79, 23.92], [4.22, 9.21, 23.24], [-4.14, 10.23, 22.77], [-3.47, 12.7, 22.31], [4.17, 7.17, 21.6], [-0.12, 1.17, 21.3]], "relaxed_positions_A": [[-3.16, 6.13, 6.75], [-1.58, 6.67, 7.75], [-3.16, 7.59, 8.6], [-1.58, 5.36, 9.15], [-3.16, 4.48, 9.99], [-1.58, 8.08, 10.86], [-3.16, 5.85, 11.38], [-1.58, 6.71, 12.25], [-3.16, 7.56, 13.1], [-1.58, 5.32, 13.63], [3.16, 13.4, 14.48], [-1.58, 8.06, 15.32], [-3.15, 5.82, 15.88], [-1.59, 6.7, 16.72], [-3.18, 7.58, 17.5], [-1.58, 5.44, 18.21], [3.19, 13.34, 19.02], [-1.56, 7.86, 19.69], [-3.16, 10.6, 6.75], [-1.58, 11.14, 7.75], [-3.16, 12.06, 8.6], [-1.58, 9.83, 9.15], [-3.16, 8.95, 9.99], [-1.58, 12.55, 10.86], [-3.16, 10.32, 11.38], [-1.58, 11.18, 12.25], [-3.16, 12.03, 13.1], [-1.58, 9.8, 13.63], [-3.16, 8.93, 14.49], [-1.59, 12.55, 15.33], [-3.18, 10.29, 15.89], [-1.59, 11.17, 16.7], [-3.16, 12.03, 17.56], [-1.58, 9.8, 18.09], [-3.17, 8.91, 18.99], [-1.58, 12.63, 19.84], [-0.0, 1.66, 6.75], [-4.74, 11.14, 7.75], [-0.0, 3.12, 8.6], [-4.74, 9.83, 9.15], [0.0, 0.01, 9.99], [1.58, 3.61, 10.86], [-0.0, 1.38, 11.38], [1.58, 2.24, 12.25], [0.0, 3.09, 13.1], [-4.74, 9.8, 13.63], [0.0, 17.88, 14.49], [1.58, 3.6, 15.34], [0.01, 1.36, 15.9], [1.57, 2.24, 16.75], [-0.01, 3.18, 17.56], [-4.73, 9.9, 18.23], [6.31, 8.97, 19.05], [1.58, 3.58, 19.78], [-0.0, 6.13, 6.75], [1.58, 6.67, 7.75], [-0.0, 7.59, 8.6], [1.58, 5.36, 9.15], [0.0, 4.48, 9.99], [1.58, 8.08, 10.86], [-0.0, 5.85, 11.38], [1.58, 6.71, 12.25], [0.0, 7.56, 13.1], [1.58, 5.32, 13.63], [0.0, 4.47, 14.49], [1.58, 8.09, 15.32], [0.02, 5.84, 15.88], [1.62, 6.74, 16.7], [0.0, 7.58, 17.52], [1.68, 5.41, 18.09], [0.07, 4.63, 18.97], [1.55, 8.16, 19.78], [-0.0, 10.6, 6.75], [1.58, 11.14, 7.75], [-0.0, 12.06, 8.6], [1.58, 9.83, 9.15], [0.0, 8.95, 9.99], [1.58, 12.55, 10.86], [-0.0, 10.32, 11.38], [1.58, 11.18, 12.25], [0.0, 12.03, 13.1], [1.58, 9.8, 13.63], [-0.0, 8.94, 14.48], [1.58, 12.54, 15.31], [-0.0, 10.31, 15.87], [1.58, 11.19, 16.71], [-0.02, 12.12, 17.46], [1.55, 9.91, 18.17], [0.02, 8.92, 18.87], [1.63, 12.26, 19.58], [-0.0, 15.07, 6.75], [1.58, 15.61, 7.75], [-0.0, 16.53, 8.6], [1.58, 14.3, 9.15], [0.0, 13.42, 9.99], [-4.74, 8.08, 10.86], [-0.0, 14.79, 11.38], [-4.74, 6.71, 12.25], [0.0, 16.5, 13.1], [1.58, 14.27, 13.63], [-0.0, 13.41, 14.49], [-4.74, 8.05, 15.33], [-0.01, 14.77, 15.9], [1.58, 15.61, 16.74], [0.02, 16.58, 17.55], [1.63, 14.25, 18.17], [0.06, 13.33, 19.0], [-4.78, 7.97, 19.73], [3.16, 6.13, 6.75], [-1.58, 15.61, 7.75], [3.16, 7.59, 8.6], [-1.58, 14.3, 9.15], [3.16, 4.48, 9.99], [4.74, 8.08, 10.86], [3.16, 5.85, 11.38], [4.74, 6.71, 12.25], [3.16, 7.56, 13.1], [-1.58, 14.27, 13.63], [-3.16, 13.41, 14.49], [4.74, 8.08, 15.33], [3.19, 5.86, 15.88], [4.76, 6.74, 16.75], [3.18, 7.68, 17.53], [-1.53, 14.38, 18.22], [-3.06, 13.4, 18.9], [4.72, 7.97, 19.73], [3.16, 10.6, 6.75], [4.73, 11.14, 7.75], [3.16, 12.06, 8.6], [4.74, 9.83, 9.15], [3.16, 8.95, 9.99], [-1.58, 3.61, 10.86], [3.16, 10.32, 11.38], [4.74, 11.18, 12.25], [3.16, 12.03, 13.1], [4.74, 9.8, 13.63], [3.16, 8.94, 14.48], [-1.57, 3.59, 15.32], [3.16, 10.3, 15.88], [-1.57, 2.24, 16.73], [3.19, 12.1, 17.47], [4.75, 9.91, 18.21], [3.13, 9.03, 19.04], [-1.35, 3.65, 20.02], [-0.59, 12.82, 34.25], [-1.0, 8.07, 33.7], [-4.33, 7.94, 33.6], [-2.67, 13.59, 32.92], [-2.63, 6.91, 31.84], [-0.87, 12.63, 31.22], [1.06, 16.23, 31.42], [-2.23, 9.43, 31.05], [-2.65, 6.89, 29.08], [-1.71, 12.05, 28.82], [0.25, 15.63, 28.84], [-2.23, 9.44, 28.34], [1.98, 14.64, 27.08], [-0.51, 8.42, 26.58], [-3.87, 8.25, 26.46], [-0.47, 15.11, 26.09], [-4.04, 5.9, 24.34], [-1.94, 9.13, 23.73], [-0.65, 12.8, 23.83], [-0.2, 15.34, 23.37], [-2.16, 7.7, 21.51], [-2.48, 10.23, 20.85], [0.56, 13.94, 21.31], [-4.65, 7.88, 21.91], [1.51, 9.84, 34.25], [1.11, 5.09, 33.7], [-2.23, 4.96, 33.6], [-0.56, 10.61, 32.92], [-0.53, 3.93, 31.84], [1.24, 9.65, 31.22], [3.17, 13.25, 31.42], [-0.12, 6.45, 31.05], [-0.55, 3.9, 29.08], [0.39, 9.07, 28.82], [2.35, 12.65, 28.84], [-0.13, 6.46, 28.34], [4.09, 11.66, 27.08], [1.59, 5.44, 26.58], [-1.76, 5.27, 26.46], [1.64, 12.13, 26.09], [4.17, 11.75, 24.13], [-0.72, 5.72, 22.77], [1.52, 9.84, 22.82], [1.8, 12.61, 23.2], [0.33, 3.61, 21.27], [0.63, 6.29, 20.84], [3.09, 10.46, 21.12], [-3.27, 5.29, 21.2], [3.62, 6.86, 34.25], [-3.1, 11.05, 33.7], [-0.12, 1.98, 33.6], [1.54, 7.63, 32.92], [-4.74, 9.89, 31.84], [3.34, 6.67, 31.22], [5.28, 10.27, 31.42], [1.99, 3.47, 31.05], [-4.76, 9.87, 29.08], [2.5, 6.09, 28.82], [4.46, 9.67, 28.84], [1.98, 3.48, 28.34], [-0.12, 17.62, 27.08], [-2.62, 11.4, 26.58], [0.34, 2.29, 26.46], [3.74, 9.15, 26.09], [-6.13, 8.9, 24.34], [1.11, 3.3, 23.96], [3.57, 6.74, 23.92], [4.18, 9.19, 23.23], [-4.07, 10.12, 22.94], [-3.52, 12.62, 22.33], [4.24, 7.18, 21.55], [-0.15, 1.15, 21.26]], "largest_force_eV_per_A": 0.077}, "notes_on_the_results": {"warnings": ["The joined cell has rearranged, moving an atom of Se in NbSe₃ by 1.3 Å, and another search could end elsewhere."]}, "run_times": ["structure search with the learned potential PET-MAD and D3 (216 atoms): 512 s on 16 vCPUs (Intel Xeon).", "r²SCAN+rVV10 relaxation of a slab in our DFT code, 5 runs (72 to 216 atoms): 66 to 2,231 s each on 16 vCPUs (Intel Xeon).", "r²SCAN+rVV10 single point of a slab in our DFT code, 2 runs (216 atoms): 563 to 743 s each on 60 vCPUs (Intel Xeon).", "r²SCAN+rVV10 single point of a slab in our DFT code, 3 runs (72 to 144 atoms): 112 to 303 s each on 16 vCPUs (Intel Xeon)."]}